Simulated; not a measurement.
{"formula": "CaRhGa5", "space_group": "P4/mmm", "property": "orbital make-up of the electronic states", "method": {"name": "r²SCAN, with Löwdin's projections of the states", "program": "our DFT code", "known_error": "In our tests on 61 crystals, our DFT code and VASP agreed within 0.05 eV on a centre and 1 point on a share nine times in ten, but another choice of orbitals often changes a share by 10 to 60% of itself, and typically moves a centre by 0.1 eV, or by 0.3 for an early metal's d and 0.7 for a metal's p."}, "notes": ["Our DFT code projects the states on free atoms' orbitals, made orthogonal by Löwdin's method, and our own script averages over energy, so counts and shares are approximate.", "A shell's centre is the mean energy of the middle 80% of its filled states, over all its element's atoms, and its marks are the means around their 10% and 90% points. Its count includes its share of the bonds, so a formally empty shell has one too.", "Energies are from the Fermi level, and states are counted down to −12 eV, or −17 for Ga 4s and Ga 4p. A shell may have gaps between its marks, so its centre is a mean and needn't be a level. Weight in a distant band can pull a mark far out, and the centre too.", "Densities of states are of both spins, and are converged to about 5%, except beside narrow peaks and in dips. Those at the Fermi level are averaged over about 0.1 eV, so beside a steep edge they take in its tail.", "The rest of the states lies in shells that aren't named, such as most elements' outer s, or in no orbital, as between the atoms. Most metals' empty p shells aren't projected on, so their neighbours' counts and shares take in part of that weight.", "The empty d shell of Ca is projected on for the shares, and not for the counts.", "The d shell of Ca is wide enough to take in part of the neighbours' states, so its weight at the Fermi level can be too high."], "structure": {"cell": {"a": 4.319, "c": 6.814}, "sites": [["Ca", "1a", 0, 0, 0], ["Rh", "1b", 0, 0, 0.5], ["Ga", "1c", 0.5, 0.5, 0], ["Ga", "4i", 0, 0.5, 0.3033]], "relaxed_in": "r²SCAN", "starting_structure": "a calculated one from the Alexandria database"}, "values": {"filled_shells": {"Rh 4d": {"electrons_per_atom": 8.4, "centre_eV": -3.01, "lower_mark_eV": -5.1, "upper_mark_eV": -1.3}, "Ga 4s": {"electrons_per_atom": 1.2, "centre_eV": -6.21, "lower_mark_eV": -9.1, "upper_mark_eV": -2.1}, "Ga 4p": {"electrons_per_atom": 2.1, "centre_eV": -3.28, "lower_mark_eV": -7.8, "upper_mark_eV": -0.6}}, "states_at_the_fermi_level_per_eV_per_atom": 0.29, "mean_states_per_eV_per_atom_in_ranges_from_the_fermi_level": {"−1.5 to 0 eV": 0.42, "−0.3 to 0 eV": 0.33, "0 to 0.3 eV": 0.29, "0 to 1.5 eV": 0.35}, "shares_at_the_fermi_level_percent": {"Ga 4p": 59, "Rh 4d": 15, "Ca 3d": 14, "Ga 4s": 9, "the rest": 3}, "states_at_the_fermi_level_per_eV_per_atom_of_its_element": {"Ca 3d": 0.29, "Rh 4d": 0.31, "Ga 4s": 0.038, "Ga 4p": 0.24}}, "ground_state": {"method": "r²SCAN", "program": "our DFT code", "energy_above_hull_meV_per_atom": 66, "magnetic_order": "none"}, "notes_on_the_results": {"notes": ["Within 1.5 eV of the Fermi level the density of states, per eV and atom and averaged over about 0.1 eV, is highest (0.56) at the lower end of that range. Within 1.5 eV of the Fermi level it is lowest (0.26) at +0.60 eV."]}, "run_times": {"this_property": ["Our DFT code, r²SCAN single point with density of states, 2 runs (7 atoms, 320 k-points, 2,250-point k-mesh for the density of states): 31 to 33 s each on 4 vCPUs (AMD EPYC).", "Of these, the runs added for the analysis of the shells (methods run: r²SCAN) used 2.2 vCPU-minutes.", "Of these, the runs added for the analysis of the Fermi level (methods run: r²SCAN) used 2.1 vCPU-minutes.", "A calculation may also rest on runs that weren't added for it."]}}